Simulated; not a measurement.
{"molecule": "CHFI", "what": "The cross section and rate for the ionisation of fluoroiodomethyl radical by electrons, with its polarisability, in the gas", "formula": "CHFI", "about": "Each species is calculated as one molecule in vacuum, in its lowest form found. Molecules are chosen to fill series, and some have never been made.", "series": ["The ions of CFIX, in the gas", "The ions of CHIX, in the gas", "The ions of CHFX, in the gas", "The ions of CHₙFI, in the gas", "The ions of CHFₙI, in the gas", "The ions of CHFIₙ, in the gas"], "method": {"structure": "The lowest form found of the neutral, a doublet, from starts that the learned potential OrbMol-v2 proposed. It was relaxed in ωB97X-D3(BJ), in PySCF.", "cross_section": "The binary-encounter-Bethe (BEB) model of Kim and Rudd (Phys. Rev. A 50, 3954), a formula with no fitted constant, on the binding and kinetic energies of Hartree–Fock orbitals from PySCF 2.15.1. Those are in def2-TZVP. The level with the largest share (74%) of the orbital that ωB97X-D3(BJ)'s ion lacks is moved to ωB97M-V's vertical ionisation energy, as is any that lies above that, and the others keep Hartree–Fock's energies, which are often too deep. The rates depend strongly on those levels, so they're rougher than the peak. It's the total over all the ions that a collision gives, but leaves out excitation followed by autoionisation. Orbitals of like energies are listed together. Atoms beyond Ne have that basis uncontracted, and SBKJC core potentials, after Huo and Kim (Chem. Phys. Lett. 319, 576). Ionisation from those cores is left out.", "on_G₀W₀'s_levels": "The same sum, on ωB97X-D3(BJ)'s orbitals in that basis, with their binding energies from PySCF's G₀W₀ (density-fitted, by analytic continuation), and with no level moved. Each estimates a band of the photoelectron spectrum, without spin–orbit coupling, though beyond about 20 eV a real band often breaks up into satellites. Levels that DFT puts deeper than 40 eV only keep DFT's energies, and are marked so. A level's make-up is Löwdin's, in the free atoms' orbitals. Each spin has levels of its own, which only roughly stand for the ion's multiplets.", "dipole_and_polarisability": "ωB97M-V without its VV10 term, in PySCF, with all electrons in x2c-TZVPPall and diffuse functions. The polarisability is the electronic part alone, from the dipole in small static fields."}, "checks_against_measurements": ["On 13 measured peak cross sections of main-group molecules (etchants, CO2 and halides of Si, Ga, Ge and Sn), BEB on Hartree–Fock's levels is off by a mean of 1.54 Å² (20.6%), and it misses the limits that were set beforehand (20% in values, 50% in their differences, and 85% of those with the right sign). Its mean signed error is -9.8%, and its largest is 3.71 Å². Its differences between related molecules are 38% off, and 10 of the 11 that are clearly not zero have the right sign. On those 13, BEB on G₀W₀'s levels is off by 22.7%, and misses the limits too. On 7 more (alcohols, oxides of nitrogen and C2H2), which are too few to judge, the two are off by 12.5% and 20.6%, or 16.1% and 19.5% with a rough value for SiMe4.", "The rates, and the cross sections away from the peak, aren't checked.", "On 240 measured photoelectron bands up to 20 eV, of 50 small closed-shell molecules with no metal (matched in order), G₀W₀ is off by a mean of 0.24 eV (1.6%) and at most 1.0 eV, which passes the limit of 3% that was set beforehand. On 58 measured first bands of closed shells, many with heavy atoms, G₀W₀ is off by a mean of 0.15 eV (1.3%) and at most 0.5 eV, which passes the limit of 3% that was set beforehand. Radicals' aren't checked.", "On 16 measured polarisabilities (of hydrides, halides, three metallocenes and OsO4), ωB97M-V is off by a mean of 0.31 Å³ (3.6%), which passes the limit of 6% that was set beforehand, as do its trends. It had no case like this one, so this counts as unchecked."], "vertical_ionisation_energy_eV": {"ωB97M-V": 8.63, "PBE0-D3(BJ)": 8.73, "r²SCAN-D4": 8.67, "B2GP-PLYP-D3(BJ)": 8.6, "CCSD(T)": 8.54}, "Hartree–Fock_orbitals_[binding_eV,kinetic_eV,electrons]": [[9.7, 25.5, 1, "moved to the ionisation energy"], [10.6, 14.3, 3], [12.5, 34.5, 1], [13.4, 32.9, 1], [14.3, 41.0, 1], [18.1, 64.6, 1], [18.6, 74.4, 1], [18.8, 63.4, 1], [20.0, 74.2, 1], [20.1, 64.8, 1], [20.6, 66.8, 1], [23.1, 49.1, 1], [23.7, 35.8, 1], [26.4, 27.5, 1], [27.7, 38.0, 1], [44.9, 100.6, 2], [309.3, 436.2, 2], [716.5, 1013.4, 2]], "BEB_cross_section_Å²": {"10 eV": 0.15, "12 eV": 0.711, "15 eV": 1.86, "20 eV": 3.51, "30 eV": 5.78, "50 eV": 7.53, "70 eV": 7.83, "100 eV": 7.53, "200 eV": 5.92, "500 eV": 3.48, "1000 eV": 2.11}, "its_peak": {"eV": 70, "Å²": 7.83}, "BEB_rate_coefficient_for_Maxwellian_electrons_m³_per_s": {"kT = 2 eV": {"value": 3.5e-16, "with_the_methods'_highest_and_lowest_ionisation_energies": [3.4e-16, 3.6e-16]}, "kT = 3 eV": {"value": 2.4e-15, "with_the_methods'_highest_and_lowest_ionisation_energies": [2.4e-15, 2.5e-15]}, "kT = 5 eV": {"value": 1.4e-14, "with_the_methods'_highest_and_lowest_ionisation_energies": [1.3e-14, 1.4e-14]}, "kT = 10 eV": {"value": 6.1e-14, "with_the_methods'_highest_and_lowest_ionisation_energies": [6.1e-14, 6.2e-14]}}, "on_G₀W₀'s_levels": {"G₀W₀_levels_[binding_eV,kinetic_eV,electrons,make-up]": [[8.8, 37.2, 1, "44% C 2p, 41% I 5p"], [10.5, 15.1, 2, "97% I 5p"], [10.6, 16.6, 1, "90% I 5p"], [11.4, 28.2, 1, "62% I 5p, 25% C 2p"], [12.9, 44.7, 1, "35% I 5p, 29% F 2p"], [13.2, 48.2, 1, "33% F 2p, 30% I 5p"], [16.3, 73.6, 1, "78% F 2p"], [16.8, 63.2, 2, "60% F 2p"], [17.3, 73.9, 1, "79% F 2p"], [18.4, 58.7, 2, "50% F 2p, 29% C 2p"], [20.9, 51.9, 1, "33% F 2p, 24% I 5s"], [21.3, 45.9, 1, "32% I 5s, 26% F 2p"], [23.4, 23.9, 1, "56% I 5s"], [23.9, 28.6, 1, "47% I 5s, 25% C 2s"], [38.7, 100.5, 2, "78% F 2s"], [283.1, 435.7, 2, "100% C 1s", "DFT's"], [674.9, 1012.8, 2, "100% F 1s", "DFT's"]], "BEB_cross_section_Å²": {"10 eV": 0.0945, "12 eV": 0.676, "15 eV": 1.88, "20 eV": 3.66, "30 eV": 6.18, "50 eV": 8.08, "70 eV": 8.42, "100 eV": 8.11, "200 eV": 6.4, "500 eV": 3.76, "1000 eV": 2.28}, "its_peak": {"eV": 70, "Å²": 8.42}, "BEB_rate_coefficient_for_Maxwellian_electrons_m³_per_s": {"kT = 2 eV": 3.3e-16, "kT = 3 eV": 2.4e-15, "kT = 5 eV": 1.4e-14, "kT = 10 eV": 6.5e-14}, "agreement": "Its first level, at 8.84 eV, is 2% above ωB97M-V's vertical ionisation energy without its spin–orbit shift. Its peak is 8% above that on Hartree–Fock's levels, and its rate at kT = 3 eV is 1% below theirs."}, "in_ωB97M-V": {"dipole_moment_D": 1.03, "mean_polarisability_Å³": 7.28}, "atoms_in_ωB97X-D3(BJ)_Å": "C 0.000 0.000 0.000; H 0.147 -0.618 -0.881; F -0.364 1.253 -0.276; I -0.877 -0.853 1.650", "run_times": ["ωB97X-D3(BJ) relaxations of a neutral species, with its vibrations, and its single points in four functionals and with spin–orbit coupling, and its ions at that structure, its Hartree–Fock orbitals and its dipole in small fields, in PySCF (4 atoms): 190 s on 4 vCPUs (AMD EPYC).", "ωB97X-D3(BJ) single points of a neutral and its cation, with the neutral's Hartree–Fock orbitals and G0W0 levels, in PySCF (4 atoms): 41 s on 4 vCPUs (Intel Xeon)."]}